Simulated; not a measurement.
{"formula": "Nb3TeS", "space_group": "P2_1/m", "property": "Bader charges", "method": {"name": "r²SCAN, with Bader's analysis of the density", "program": "our DFT code", "known_error": "In our tests on over 100 crystals, our DFT code's and VASP's mean charges of an element differed by 0.01 e in the median, and by about 0.3 e at most, in perchlorates, where our DFT code's match a calculation with all the electrons."}, "notes": ["Sites are numbered by element in the order of the structure's list, and are given only where an element's atoms differ by 0.05 e or more.", "A Bader charge is not an oxidation state: in a salt it's usually smaller, and in an alloy it also counts how the atoms share the space.", "Our own script averages the atoms' charges, and gives any maximum of the density on a bond between two like atoms of a non-metal or metalloid to those atoms.", "Electrons between the atoms, as in an electride, count as an atom's unless the density has a maximum there.", "The values leave out spin–orbit coupling."], "structure": {"cell": {"a": 5.79, "b": 4.707, "c": 7.63, "beta": 103.04}, "sites": [["Nb", "2e", 0.1012, 0.25, 0.0962], ["Nb", "2e", 0.6102, 0.25, 0.7346], ["Nb", "2e", 0.6228, 0.25, 0.1004], ["Te", "2e", 0.0983, 0.25, 0.7265], ["S", "2e", 0.438, 0.25, 0.3683]], "relaxed_in": "r²SCAN", "starting_structure": "a calculated one from the Alexandria database"}, "values": {"mean_charges_e": {"Nb": 0.66, "Te": -0.82, "S": -1.16}, "charges_of_unlike_sites_e": {"Nb1": 0.61, "Nb2": 0.81, "Nb3": 0.56}, "mean_basin_volumes_Å3": {"Nb": 16.4, "Te": 31.3, "S": 20.8}}, "ground_state": {"method": "r²SCAN", "program": "our DFT code", "energy_above_hull_meV_per_atom": 90, "magnetic_order": "none"}, "run_times": {"this_property": ["Our DFT code, r²SCAN single point with Bader charges (10 atoms, 486 k-points): 17 s on 16 vCPUs (Intel Xeon)."]}}